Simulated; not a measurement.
{"formula": "Ti3AtCl7", "space_group": "Cm", "property": "refractive index and optical absorption", "method": {"name": "r²SCAN+U+rVV10 by independent particles, moved to HSE06's gap, without excitons, local fields, phonons or spin–orbit coupling", "program": "dft", "known_error": "We have no test on magnets, and in our tests on 54 other crystals with direct gaps over 1.2 eV, it missed the refractive index measured below the gap by 3% on average."}, "notes": ["In a magnet one shift for all transitions is crude, and those within an ion's own shell, which colour many such crystals, are missing. Local fields would lower the index and the absorption most for light polarised perpendicular to its layers. In our tests on four layered semiconductors, that index less the one within the layers was 0.2 to 0.6 too high, so a large birefringence may be half the real one, and a small one many times too small or of the wrong sign. If p, d or f levels of At form a band edge, spin–orbit coupling mixes them, which can brighten a weak or forbidden transition, though not one that parity forbids, and can shrink the spread between polarisations.", "HSE06 can hold up moments and open a false gap in a compound that is really a metal, as many with one d electron or a mixed valence are.", "The onsets share the error of HSE06's gap. In our tests on 44 magnetic insulators of 3d metals, HSE06 missed the measured gap, mostly an edge of absorption, by 0.7 eV on average, and was usually too wide.", "Coordinates of k are in the reciprocal axes of the conventional cell.", "The remaining notes are on the crystal's structure and ground state.", "Nearly all the compounds of At from which the hull is built are copies of like elements' compounds, so a missing competing phase is likelier than usual.", "Spin–orbit coupling, left out unless a result names it, is strong in At. In our r²SCAN tests it raised four astatides' formation energies by 0.2 eV per At atom, lowered KAtF₄'s by as much, and narrowed the astatides' gaps by up to 0.9 eV.", "In our tests on five chlorides and bromides, the gap in r²SCAN with a U was up to 1.5 eV too narrow.", "r²SCAN+U+rVV10 can choose the wrong magnetic order, or give one to a crystal that really has none.", "A U can give moments to a compound with one d electron that really has none, as it does the metal SrVO₃, and VO₂, whose ions really pair.", "With a U, an order of the d orbitals can distort a crystal far more than it really does."], "caution": "Some of these results are doubtful; see the notes after them.", "values": {"refractive_index_at_long_wavelengths": 2.19, "electronic_permittivity": 4.79, "refractive_index_at_589_nm": 1.94, "refractive_index_at_589_nm_by_polarisation": {"along b": 1.45, "along c": 2.07, "perpendicular to the bc plane": 2.21}, "birefringence_at_long_wavelengths": 0.516, "birefringence_at_589_nm": 0.762, "abbe_number": null, "onset_of_direct_absorption_at_1_per_μm_eV": 1.29, "onset_above_band_gap_eV": 0.08, "onset_of_direct_absorption_at_10_per_μm_eV": 1.29, "direct_absorption_at_589_nm_per_μm": 0.42, "efficiency_of_an_ideal_solar_cell_0.5_μm_thick_by_direct_absorption_percent": 23.7}, "structure": {"cell": {"a": 12.753, "b": 7.141, "c": 6.438, "beta": 91.78}, "sites": [["Ti", "2a", 0, 0, 0], ["Ti", "4b", 0.2431, 0.2633, 0.9927], ["At", "2a", 0.8382, 0, 0.3119], ["Cl", "2a", 0.1553, 0, 0.7659], ["Cl", "2a", 0.3143, 0, 0.1968], ["Cl", "2a", 0.6639, 0, 0.767], ["Cl", "4b", 0.0834, 0.2459, 0.2007], ["Cl", "4b", 0.4082, 0.2611, 0.7961]], "relaxed_in": "r²SCAN+U+rVV10 (U = 1.4 eV on Ti)", "starting_structure": "a guess, made by putting other elements into another crystal's structure, with its cell estimated from like compounds, by learned potentials and a fit to DFT's volumes"}, "ground_state": {"method": "r²SCAN+U+rVV10", "program": "dft", "energy_above_hull_meV_per_atom": 9, "magnetic_order": "ferrimagnetic", "kind_of_order_is_decided_in_this_method": false}, "notes_on_the_results": {"notes": ["Every transition is moved up by 0.44 eV, which makes the least direct gap 1.29 eV, as in HSE06. The band gap in HSE06 is 1.21 eV, and without a phonon or the flip of a spin nothing is absorbed between the two.", "The transition across r²SCAN+U+rVV10's least direct gap, at a point near k = (0.02, 0.52, −0.01), is weak: its Kane energy 2|p|²/m is 0.34 eV, as a mean over polarisations. No transition at that point up to 3.0 eV higher has a mean Kane energy of 1 eV. But absorption is strong just above that gap, so the transition across the least direct gap doesn't describe the edge.", "Some polarisation reaches 1 per μm at 1.29 eV, but from 1.94 to 2.31 eV none does, and only at 2.39 eV do they all. The first polarisation lies along b and the last along c, 90° apart. In between, the strongest absorption falls back to 0.56 per μm, at 2.06 eV.", "Up to 8 eV, the mean ε₂, smoothed by 0.1 eV, has peaks of 4.2 at 1.4 eV, 0.69 at 2.5 eV, 1.5 at 3.9 eV and 4.4 at 5.3 eV.", "Light of 589 nm lies above the direct gap, so the index there is the real part of a complex one, which we haven't tested and which can change fast with the wavelength. The mean index rises by 0.3567 from 656 to 486 nm, for an Abbe number of 2.6, which doesn't count, since the crystal absorbs at or near those wavelengths.", "Sunlight (AM1.5G) offers 39.4 mA/cm² above the band gap of 1.21 eV, of which a film 500 nm thick on a mirror, with no reflection at its front, absorbs 28.3 by direct transitions. With only the radiative loss of a perfect absorber with that gap, a film's efficiency would be 23.7%.", "A weaker band lies below the main absorption, and the onset at 1 per μm may be either's.", "The remaining notes are on the crystal's structure and ground state.", "The crystal's relaxation began in space group P3m1 with 11 atoms in the primitive cell, and didn't keep that symmetry.", "The magnetic order is undecided, since the lowest states are too close to rank with confidence.", "Against the structure on which the magnetic orders were first compared, the lowest one's relaxation strains the crystal by up to 2.5% and shifts atoms by up to 0.13 Å."]}, "run_times": {"this_property": ["HSE06 single point with band energies, 2 runs (11 atoms, 30 k-points, bands at 5 k-points, spin-polarised): 88 s to 1.7 min each on 16 vCPUs (Intel Xeon).", "PBEsol+U single point, 2 runs (11 atoms, 9 k-points, spin-polarised): 13 to 17 s each on 4 vCPUs (Intel Xeon).", "PBEsol+U search for the lowest filling of the orbitals (11 atoms, 9 k-points, spin-polarised, light settings): 45 s on 4 vCPUs (Intel Xeon).", "r²SCAN+U+rVV10 single point with independent-particle optics, 2 runs (11 atoms, 144 k-points, spin-polarised): 1.8 min (1 k-point for the optics, 33 empty bands) and 7.8 min (68 empty bands, k·p interpolation between the k-points) on 16 vCPUs (Intel Xeon).", "Together these used 3.5 vCPU-hours."]}}